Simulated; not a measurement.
{"formula": "K3NaTh2Se6", "space_group": "C2/m", "property": "Bader charges", "method": {"name": "r²SCAN+rVV10, with Bader's analysis of the density", "program": "our DFT code", "known_error": "In our tests on over 100 crystals, our DFT code's and VASP's mean charges of an element differed by 0.01 e in the median, and by about 0.3 e at most, in perchlorates, where our DFT code's match a calculation with all the electrons."}, "notes": ["A Bader charge is not an oxidation state: in a salt it's usually smaller, and in an alloy it also counts how the atoms share the space.", "Our own script averages the atoms' charges, and gives any maximum of the density on a bond between two like atoms of a non-metal or metalloid to those atoms.", "The values leave out spin–orbit coupling.", "The remaining notes are on the crystal's structure and ground state.", "The gap in r²SCAN+rVV10 is typically 20 to 30% too narrow, by our tests."], "values": {"mean_charges_e": {"K": 0.8, "Na": 0.86, "Th": 2.24, "Se": -1.29}, "mean_basin_volumes_Å3": {"K": 21.7, "Na": 10.0, "Th": 22.5, "Se": 41.3}}, "structure": {"cell": {"a": 19.61, "b": 4.345, "c": 9.033, "beta": 106.92}, "sites": [["K", "2a", 0, 0, 0], ["K", "4i", 0.3425, 0, 0.6718], ["Na", "2c", 0, 0, 0.5], ["Th", "4i", 0.3399, 0, 0.1806], ["Se", "4i", 0.169, 0, 0.6121], ["Se", "4i", 0.1772, 0, 0.0558], ["Se", "4i", 0.4861, 0, 0.2563]], "relaxed_in": "r²SCAN+rVV10", "starting_structure": "a calculated one from the Alexandria database"}, "ground_state": {"method": "r²SCAN+rVV10", "program": "our DFT code", "energy_above_hull_meV_per_atom": 35, "magnetic_order": "none"}, "run_times": {"this_property": ["Our DFT code, r²SCAN+rVV10 single point with Bader charges (12 atoms, 108 k-points): 20 s on 16 vCPUs (Intel Xeon)."]}}